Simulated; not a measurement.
{"formula": "Ca2AgBiS4", "space_group": "Fmm2", "property": "point defect", "of": {"defect": "Ca vacancy"}, "method": {"name": "HSE06 supercell at one k-point, with the atoms held where r²SCAN left them after a search in PBEsol, and corrected for its size", "program": "VASP 6.6.1, with our DFT code for the band gap and the permittivities, and pydefect 0.10.1 for the correction", "known_error": "This sort of defect wasn't checked systematically, but donors' levels deeper than 0.1 eV were 0.3 eV from measured ones on average, and anion vacancies' 0.5 eV; it binds localised holes less deeply than our study in r²SCAN, by up to 2 eV in the widest gaps."}, "notes": ["Charges from +4 to −2 were calculated, in a supercell of 48 atoms whose images lie 10.6 Å apart. There, at one mean-value k-point, away from Γ, VASP relaxed 45 defect structures with PBEsol, and then, with r²SCAN, the best at each charge that the defect held. A relaxation stops, often at its first step in the second functional, once it is predicted to gain under 4 meV more in the first or 8 meV in the second, and that gain is counted. One that runs out of steps may have up to 50 meV left. The size correction (after Kumagai and Oba) uses a static permittivity of 26 to 71 by axis.", "At a charge of 0 or above, the vacancy's holes can bond the anions around it in many ways. So further starting structures brought those anions together, or moved one towards the empty site. The most promising new structures, if any, were also relaxed in r²SCAN, and count where it finds them clearly lower. A still lower one isn't ruled out.", "The remaining notes are on the crystal's structure and ground state.", "The ground state's two gaps alone don't show whether spin–orbit coupling has inverted the bands.", "r²SCAN puts Cu's and Ag's filled d levels too high, so such a compound's gap is typically 0.6 to 1.1 eV too narrow, and can close.", "With spin–orbit coupling a gap in r²SCAN is usually too narrow, unless the bands are inverted, so it needn't be nearer the real one than the gap without."], "caution": "Some of these results are doubtful; see the notes after them.", "structure": {"cell": {"a": 8.003, "b": 11.466, "c": 8.03}, "sites": [["Ag", "4a", 0, 0, 0], ["Ca", "8b", 0.25, 0.25, 0.2178], ["Bi", "4a", 0, 0, 0.4846], ["S", "8c", 0, 0.2459, 0.4687], ["S", "8d", 0.2394, 0, 0.7117]], "relaxed_in": "r²SCAN", "starting_structure": "a calculated one from the Alexandria database"}, "values": {"host_band_gap_eV": 1.31, "stable_charges": null, "transition_levels": [{"charges": "0/-1", "above_valence_band_eV": null, "below_conduction_band_eV": null}, {"charges": "-1/-2", "above_valence_band_eV": null, "below_conduction_band_eV": null}]}, "ground_state": {"method": "r²SCAN", "program": "our DFT code", "energy_above_hull_meV_per_atom": 13, "magnetic_order": "none"}, "notes_on_the_results": {"notes": ["VASP then ran HSE06 on two of the defect's structures and on the perfect cell, with the atoms held. Those are the states that were stable in r²SCAN or might become so, and the hybrid hasn't tested any other charge. The valence-band top is the perfect cell's highest level, moved by r²SCAN's step from its k-point to the true top, and the gap of 1.3 eV is HSE06's by our DFT code. These values leave out spin–orbit coupling, which narrows the ground state's gap by 0.68 eV.", "As the Fermi level rises through the gap, the defect's charge seems to go from 0 to −1, then −2. (0/−1) isn't settled: at a charge of 0, a further hole may well be held like the one before it, but this method can't show by how much. (−1/−2) isn't settled: at a charge of −1, the study in r²SCAN, with self-interaction taken out, traps its hole, and the hybrid binds it less than that study does, and by under 0.6 eV if at all, on a structure from that study. It isn't known whether the defect can turn positive.", "Counting from the valence-band top, the study from r²SCAN's energies, in the same gap, has (0/−1) not settled; (−1/−2) at 0.28 eV. That study's energy at a charge of −1 isn't plain r²SCAN's, whose self-interaction tends to spread a carrier. The trapped hole's energy is taken from its orbital, as calculated in the same structure without that carrier.", "At a charge of −2, its 6 nearest S (at first 2.83 to 2.87 Å away) move about 0.1 Å outwards.", "These further numbers aren't settled. A state at a charge of −1 isn't counted, since a carrier is bound less than in r²SCAN with its self-interaction taken out. If it is counted, then by HSE06's own states, at −1 and −2, (−1/−2) lies 0.06 eV above the valence-band top. The energy of so spread a hole depends on the cell. At its one k-point, the perfect crystal's highest filled level lies 0.30 eV below the valence-band top, and the hole gains up to 0.12 eV by exchange with itself."]}, "run_times": {"this_property": ["Our DFT code, r²SCAN single point (8 atoms, 4×4×4 k-mesh): 14 s on 4 vCPUs (AMD EPYC).", "Our DFT code, HSE06 single point with band energies (8 atoms, 75 k-points, bands at 7 k-points): 79 s on 16 vCPUs (AMD EPYC).", "Our DFT code, HSE06 single point (8 atoms, 75 k-points): 37 s on 16 vCPUs (AMD EPYC).", "Our DFT code, r²SCAN single point with band energies (8 atoms, 5×5×5 k-mesh, bands at 4 k-points): 10 s on 4 vCPUs (AMD EPYC).", "Our DFT code, r²SCAN DFPT Γ-point phonons, permittivity and Born charges with their ground state (8 atoms, 128 k-points, 9×9×9 k-mesh for the density and further k-points of its own for the field's response): 2.1 min on 16 vCPUs (AMD EPYC).", "Our DFT code, r²SCAN DFPT Γ-point phonons with their ground state (8 atoms, 432 k-points): 50 s on 16 vCPUs (AMD EPYC).", "pydefect, finite-size charge corrections, 39 runs: 2 to 5 s each on 4 vCPUs, summing to 1.8 min.", "Its runs, timed or not, include those on the perfect crystal, and the semilocal search for the defect's structures."]}}